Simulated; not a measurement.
{"formula": "C12H14CuF3O2", "space_group": "P-1", "property": "relaxed structure and formation energy", "method": {"name": "r²SCAN+rVV10", "program": "dft", "known_error": "On molecular and organic crystals with hydrogen in our tests, none with a Hubbard U, it put 14 formation energies 0.1 eV per atom below their measured enthalpies, and made volumes 5% too small, on average. Its competing phases and elements may have used any of our builds. Put on one zero, their energies agreed within 0.13 meV per atom in nine of ten, but about one magnetic run in fifty ended in another state."}, "notes": ["The hull is built from a list of measured and predicted phases of these elements, in the same method. Most of those were relaxed by a learned potential and then loosely by DFT, which in a few left the potential's cell as it was.", "In our tests the cohesive energies of 22 transition metals missed by 0.4 eV per atom on average, and a compound carries its elements' errors in proportion.", "The formation energy leaves out zero-point energy, which matters with so much hydrogen.", "The cohesive energy is relative to free atoms, and not to free molecules.", "An organic compound can lie far above the hull and still keep, since its bonds change only over high barriers.", "The groups are judged by their atoms' distances, and leave out bonds to metals.", "A label such as H1 counts that element's sites, in the structure's order.", "The formation energy is relative to fcc Cu, H₂ molecules, graphite, O₂ molecules and F₂ molecules.", "Our list of phases has no other structure of this formula, so none was compared.", "r²SCAN binds monovalent Cu in oxides too weakly against divalent Cu and the metal, by about 0.1 eV for each Cu atom in our test against measurement. So it makes Cu₂O unstable against CuO and Cu, though the real one is stable.", "r²SCAN+rVV10 puts Cu's and Ag's filled d levels too high, so such a compound's gap is typically 0.6 to 1.1 eV too narrow, and can close."], "structure": {"cell": {"a": 6.559, "b": 10.511, "c": 10.425, "alpha": 102.95, "beta": 106.94, "gamma": 110.05}, "sites": [["Cu", "2i", 0.1017, 0.3318, 0.3563], ["H", "2i", 0.002, 0.5802, 0.9055], ["H", "2i", 0.1111, 0.0186, 0.3725], ["H", "2i", 0.1539, 0.6807, 0.1035], ["H", "2i", 0.1455, 0.1624, 0.8786], ["H", "2i", 0.1371, 0.9764, 0.6016], ["H", "2i", 0.2389, 0.2248, 0.7522], ["H", "2i", 0.1689, 0.0151, 0.0909], ["H", "2i", 0.2746, 0.4763, 0.8301], ["H", "2i", 0.3149, 0.9383, 0.1987], ["H", "2i", 0.3993, 0.1538, 0.8582], ["H", "2i", 0.4393, 0.0195, 0.0911], ["H", "2i", 0.4563, 0.7439, 0.6968], ["H", "2i", 0.4878, 0.3517, 0.1236], ["H", "2i", 0.4532, 0.5143, 0.1726], ["C", "2i", 0.0444, 0.8744, 0.7408], ["C", "2i", 0.0671, 0.8141, 0.8324], ["C", "2i", 0.0664, 0.9918, 0.6837], ["C", "2i", 0.0964, 0.6823, 0.9955], ["C", "2i", 0.1418, 0.8086, 0.9742], ["C", "2i", 0.2223, 0.1424, 0.8009], ["C", "2i", 0.2735, 0.9533, 0.0958], ["C", "2i", 0.2951, 0.6342, 0.4708], ["C", "2i", 0.3343, 0.5147, 0.6501], ["C", "2i", 0.3493, 0.7776, 0.445], ["C", "2i", 0.3677, 0.639, 0.6113], ["C", "2i", 0.4239, 0.5347, 0.8063], ["O", "2i", 0.1895, 0.5255, 0.3542], ["O", "2i", 0.2325, 0.3858, 0.5614], ["F", "2i", 0.1536, 0.7755, 0.3546], ["F", "2i", 0.4394, 0.8934, 0.566], ["F", "2i", 0.507, 0.8011, 0.3841]], "relaxed_in": "r²SCAN+rVV10", "before_relaxation": {"source": "a measured one from the Crystallography Open Database", "space_group": "P-1", "cell": {"a": 6.918, "b": 10.654, "c": 10.881, "alpha": 104.09, "beta": 108.51, "gamma": 108.93}, "sites": [["Cu", "2i", 0.0907, 0.3282, 0.3529], ["H", "2i", 0.002, 0.612, 0.912], ["H", "2i", 0.086, 0.024, 0.366], ["H", "2i", 0.132, 0.69, 0.072], ["H", "2i", 0.155, 0.149, 0.855], ["H", "2i", 0.175, 0.982, 0.635], ["H", "2i", 0.204, 0.187, 0.744], ["H", "2i", 0.207, 0.019, 0.087], ["H", "2i", 0.274, 0.48, 0.814], ["H", "2i", 0.312, 0.931, 0.162], ["H", "2i", 0.378, 0.158, 0.858], ["H", "2i", 0.391, 0.018, 0.091], ["H", "2i", 0.441, 0.703, 0.641], ["H", "2i", 0.482, 0.361, 0.142], ["H", "2i", 0.487, 0.503, 0.187], ["C", "2i", 0.0643, 0.8794, 0.7464], ["C", "2i", 0.0801, 0.8237, 0.833], ["C", "2i", 0.0854, 0.9905, 0.6844], ["C", "2i", 0.0919, 0.6935, 0.9869], ["C", "2i", 0.1446, 0.8173, 0.9715], ["C", "2i", 0.218, 0.1409, 0.795], ["C", "2i", 0.276, 0.9593, 0.092], ["C", "2i", 0.2982, 0.6291, 0.4668], ["C", "2i", 0.3295, 0.5174, 0.6403], ["C", "2i", 0.3564, 0.7693, 0.4434], ["C", "2i", 0.3678, 0.636, 0.6018], ["C", "2i", 0.4163, 0.543, 0.7933], ["O", "2i", 0.1864, 0.5211, 0.3541], ["O", "2i", 0.2212, 0.3884, 0.5555], ["F", "2i", 0.1747, 0.7788, 0.3697], ["F", "2i", 0.4716, 0.8864, 0.5586], ["F", "2i", 0.4737, 0.7791, 0.3696]]}}, "values": {"formation_energy_eV_per_atom": -0.344, "energy_above_hull_meV_per_atom": 259, "cohesive_energy_eV_per_atom": 4.65, "band_gap_eV": 2.41, "gap_is_direct": false, "least_direct_gap_eV": 2.42, "density_g_per_cm3": 1.71, "volume_Å3_per_atom": 9.41, "magnetic_order": "none", "covalent_groups_of_non_metals_per_formula_unit": {"C7H10": 1, "C5H4F3O2": 1}, "dimensions_of_bonding": 0, "is_polar": false, "nearest_neighbours_Å": {"H–C": 1.08, "C–C": 1.26, "C–O": 1.26, "C–F": 1.34, "Cu–C": 1.91}, "neighbours": {"Cu": "2 C at 1.91 and 1.92 Å and 2 O at 1.92 Å [CuC₂O₂, flat, with angles of 38 to 151°]", "H1, H2, H3, H4, H5, H6, H7, H8, H9, H10, H11, H12, H13 and H14": "1 C at 1.08 to 1.09 Å", "C1 and C2": "2 C (1 at 1.26 and 1 at 1.44 to 1.47 Å) (156 to 159° apart) and 1 Cu at 1.91 to 1.92 Å", "C3": "2 H at 1.09 Å (106° apart) and 2 C at 1.47 and 1.53 Å (C–C–C 113°)", "C4": "2 H at 1.08 Å (119° apart) and 1 C at 1.34 Å", "C5": "3 C (1 at 1.34, 1 at 1.44 and 1 at 1.50 Å)", "C6, C7 and C12": "3 H at 1.09 Å and 1 C at 1.50 to 1.53 Å", "C8 and C9": "1 O at 1.26 to 1.27 Å and 2 C at 1.38 to 1.53 Å", "C10": "3 F (2 at 1.34 and 1 at 1.35 Å) and 1 C at 1.53 Å", "C11": "1 H at 1.08 Å and 2 C at 1.38 and 1.42 Å (C–C–C 124°)", "O1 and O2": "1 C at 1.26 to 1.27 Å and 1 Cu at 1.92 Å (C–O–Cu 121 to 125°)", "F1, F2 and F3": "1 C at 1.34 to 1.35 Å"}, "lowest_mixture_of_other_formulas": [{"formula": "C", "share_of_atoms": 0.32}, {"formula": "CH4", "space_group": "I-43m", "share_of_atoms": 0.273, "formation_energy_eV_per_atom": -0.258, "structure_is_from": "the Materials Project"}, {"formula": "(H3O)(HF)F", "space_group": "P2_1/c", "share_of_atoms": 0.219, "formation_energy_eV_per_atom": -1.46, "structure_is_from": "the Materials Project"}, {"formula": "(H3O)F", "space_group": "Pnma", "share_of_atoms": 0.156, "formation_energy_eV_per_atom": -1.363, "structure_is_from": "the Materials Project"}, {"formula": "Cu", "share_of_atoms": 0.031}], "energy_above_that_mixture_meV_per_atom": 259}, "measured": ["The calculation began from the structure of COD 4000087 (Chen et al., Chemistry of Materials, 2001, doi:10.1021/cm0012318)."], "notes_on_the_results": {"notes": ["DFT reaches this structure both by itself and after a learned potential has taken the relaxation's first steps. No distortion of lower symmetry was looked for, except any that an order of spins or orbitals brings, so the crystal may be unstable against one.", "Its volume ends 9% smaller than in the measured structure from which it began. The calculation leaves out thermal and zero-point expansion.", "The strongest bonds, judged by their lengths, form separate CuH₁₄C₁₂O₂F₃ groups, and the shortest contact between those is H–H at 2.27 Å. Between atoms other than H it is F–F at 2.89 Å.", "No moments survive from a start with parallel spins.", "The band gap is indirect, from the zone-boundary point k = (0, 0.5, −0.5) to the zone-boundary point k = (0, 0, 0.5). The least direct gap lies at the zone-boundary point k = (0, 0.5, −0.5). Here k is in the reciprocal axes of the conventional cell."]}, "run_times": {"relaxation_and_ground_state": ["The learned potential PET-MAD, first guess at the structure, which DFT may not use (64 atoms): 43 s on 4 vCPUs (AMD EPYC).", "r²SCAN+rVV10 single point, 2 runs (64 atoms, 18 k-points, spin-polarised): 17 to 20 s each on 16 vCPUs (AMD EPYC).", "r²SCAN+rVV10 relaxation, 5 runs (64 atoms): from 12 s (18 k-points, 2 steps) to 44 s (18 k-points, 14 steps) on 16 vCPUs, summing to 2.6 min.", "r²SCAN+rVV10 single point with band energies, 2 runs (64 atoms, 18 k-points): 11 s (bands at 15 k-points) and 17 s (bands at 53 k-points) on 16 vCPUs (AMD EPYC).", "Together these used 63 vCPU-minutes."]}}